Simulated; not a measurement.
{"formula": "BPO4", "space_group": "P3_121", "property": "Seebeck coefficient against doping and temperature", "of": {"carriers": "holes"}, "method": {"name": "Boltzmann equation at a constant relaxation time, on HSE06's bands with spin–orbit coupling, as our own script fitted them to its levels and r²SCAN's", "program": "The DFT code and BoltzTraP2 26.3.1", "known_error": "In our only tests with gaps over 1 eV in r²SCAN, on three oxides and TiCoSb, whose gaps reach 2.2 eV, it fell short of all 14 measured coefficients, typically by a third. Our checks add no k-points between the lines that a note describes, so a value can occasionally be off by several times what they show, above all where many bands cross near an edge, as in a supercell."}, "notes": ["Each mass is that of one parabolic band with as many holes and the same conductivity or Seebeck coefficient.", "The values without an axis are for grains of all orientations side by side.", "While one sign of carrier conducts, the coefficient depends on how the relaxation time changes with energy, and not on its length. The second set of values has scattering in proportion to the density of states, which in doped crystals missed measurements by more, nearly always falling short, and sometimes had the wrong sign.", "Doping only moves the Fermi level in the static crystal's bands, which is crude at 10²¹ per cm³. Phonon drag and polarons are left out, and whether the crystal can be so doped or so heated isn't calculated.", "The remaining notes are on the crystal's structure and ground state.", "A real form can lie above another if it is made at high pressure or temperature. DFT can also misrank two forms, as r²SCAN puts rutile above anatase, and hcp Co above bcc.", "The gap in r²SCAN is typically 20 to 30% too narrow, by our tests."], "caution": "Some of these results are doubtful; see the notes after them.", "structure": {"cell": {"a": 4.477, "c": 9.943}, "sites": [["B", "3a", 0.4661, 0, "1/3"], ["P", "3b", 0.4654, 0, "5/6"], ["O", "6c", 0.1232, 0.7183, 0.7764], ["O", "6c", 0.1358, 0.7293, 0.2812]], "relaxed_in": "r²SCAN", "starting_structure": "a measured one from the Crystallography Open Database"}, "values": {"net_doping_per_cm3": [1e+18, 1e+19, 1e+20, 1e+21], "seebeck_coefficient_microvolt_per_K": {"300 K": [753, 555, 359, 182], "600 K": [840, 641, 443, 248], "900 K": [876, 678, 479, 282]}, "seebeck_coefficient_with_scattering_by_density_of_states_microvolt_per_K": {"300 K": [662, 464, 268, 97], "600 K": [782, 584, 387, 200], "900 K": [849, 650, 453, 260]}, "seebeck_coefficient_by_axis_microvolt_per_K": {"a": {"300 K": [762, 564, 369, 190], "600 K": [854, 656, 458, 263], "900 K": [889, 690, 492, 294]}, "c": {"300 K": [748, 550, 354, 176], "600 K": [830, 631, 433, 237], "900 K": [866, 668, 469, 272]}}, "conductivity_over_relaxation_time_1e18_per_ohm_m_s": {"300 K": [0.0075, 0.075, 0.73, 6.5], "600 K": [0.005, 0.05, 0.49, 4.7], "900 K": [0.0039, 0.039, 0.39, 3.7]}, "conductivity_over_relaxation_time_by_axis_1e18_per_ohm_m_s": {"a": {"300 K": [0.0041, 0.041, 0.4, 3.7], "600 K": [0.003, 0.03, 0.3, 2.9], "900 K": [0.0025, 0.025, 0.25, 2.4]}, "c": {"300 K": [0.014, 0.14, 1.4, 12], "600 K": [0.0089, 0.089, 0.88, 8.3], "900 K": [0.0066, 0.066, 0.66, 6.3]}}, "fermi_level_below_the_valence_band_top_eV": {"300 K": [-0.16, -0.1, -0.04, 0.03], "600 K": [-0.39, -0.27, -0.15, -0.03], "900 K": [-0.64, -0.46, -0.28, -0.09]}, "conductivity_mass_in_electron_masses": {"300 K": [3.8, 3.8, 3.8, 4.3], "600 K": [5.7, 5.7, 5.7, 6.0], "900 K": [7.2, 7.2, 7.3, 7.5]}, "seebeck_mass_in_electron_masses": {"300 K": [7.5, 7.5, 7.6, 8.2], "600 K": [7.3, 7.3, 7.3, 7.2], "900 K": [6.4, 6.4, 6.4, 6.3]}, "highest_power_factor_over_relaxation_time_1e10_W_per_m_K2_s": {"300 K": 22, "600 K": 29, "900 K": 30}, "doping_at_that_power_factor_per_cm3": {"300 K": 1e+21, "600 K": 1e+21, "900 K": 1e+21}, "seebeck_coefficient_at_that_power_factor_microvolt_per_K": {"300 K": 182, "600 K": 248, "900 K": 282}, "gap_of_these_bands_eV": 9.34}, "ground_state": {"method": "r²SCAN", "program": "dft", "energy_above_hull_meV_per_atom": 27, "magnetic_order": "none"}, "notes_on_the_results": {"notes": ["The bands are r²SCAN's, corrected by a fit to HSE06's own levels at 37 k-points. Near the edges the fit misses a point that is left out of it by about 2 meV, on average.", "The bands have a gap of 9.34 eV, against a gap of 8.07 eV in r²SCAN with spin–orbit coupling.", "Within 0.3 eV of their top, the valence bands have maxima at K (2 valleys), at M (3 valleys, 0.13 eV lower), at a point near k = (0.12, 0.13, 0.5) (6 valleys, 0.16 eV lower), at a point near k = (0, 0, 0.36) (2 valleys, in one spin–orbit branch, 0.27 eV lower) and further off at other points. Here k is in the reciprocal axes of the conventional cell. Valleys with a barrier of under 15 meV between them count as one. Where the coupling parts the spins, a valley that is named for a point may lie beside it. Where two bands cross, the interpolation can make the crossing look like a valley.", "The sums count the calculated bands' states within 1.2 eV of the band edges, with BoltzTraP2's limit on the Fermi function's argument (fd._FD_XMAX) set to 60. For the second set, our script finds the mean squared velocity at each energy in bins of 0.005 meV, on up to eight randomly shifted k-meshes.", "BoltzTraP2 interpolated the bands from 339 k-points that symmetry leaves distinct, and misses further points near the edges by about 1 meV. The crystal's lattice planes lie up to 9.9 Å apart, so each k-point near a band edge was put on a line of 12 across the zone, at right angles to those planes. As a check, the sums were repeated with lines of half as many, and with a Fourier series that is smoother from one line to the next, each time with other random shifts. That changes the given tables of Seebeck coefficients and conductivities by 2% or less, with a coefficient's size taken as at least 86 μV/K and at most 500.", "The highest power factor is sought among the dopings of 10¹⁷ to 10²¹ per cm³ that give the coefficient the carriers' own sign, and leave the Fermi level within 0.5 eV of the gap. At 300, 600 and 900 K it is still rising at one of those limits.", "The remaining notes are on the crystal's structure and ground state.", "The crystal lies 27 meV per atom above another structure of this formula, a measured one (COD 1010299) in space group I-4."]}, "run_times": {"this_property": ["r²SCAN+SOC single point with band energies, 5 runs (18 atoms, 75 k-points): from 6 s (bands at 4 k-points) to 33 s (bands at 109 k-points) on 16 vCPUs (AMD EPYC), summing to 69 s.", "Gaussian-process model of a hybrid's correction to the bands, 3 runs: 2 s each on 4 vCPUs (AMD EPYC), summing to 6 s.", "HSE06+SOC single point with band energies, 2 runs (18 atoms, 36 k-points, light settings): 2.7 min (bands at 12 k-points) and 4.0 min (bands at 18 k-points) on 16 vCPUs (AMD EPYC).", "r²SCAN+SOC single point with band energies, 2 runs (18 atoms, 75 k-points): 36 s (bands at 117 k-points) and 68 s (bands at 116 k-points) on 16 vCPUs (Intel Xeon).", "BoltzTraP2, band interpolation and Boltzmann transport, 3 runs (18 atoms, 24 bands): from 38 s (204 irreducible k-points) to 49 s (339 irreducible k-points) on 4 vCPUs (AMD EPYC), summing to 2.2 min.", "BoltzTraP2, band interpolation and search for valleys (18 atoms, 24 bands, 112 irreducible k-points): 3 s on 4 vCPUs (AMD EPYC).", "Together these used 2.7 vCPU-hours."]}}